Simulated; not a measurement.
{"formula": "C12H11N2O8V", "space_group": "P2_1/m", "property": "spin–orbit splittings at the band edges", "method": {"name": "r²SCAN with spin–orbit coupling", "program": "dft", "known_error": "In our tests on 11 semiconductors with no atom heavier than tellurium, r²SCAN's split-off energies were typically 5% under the measured ones (in Carrier and Wei, arXiv:cond-mat/0403409), while its gaps are usually too narrow, and its spin splittings have had only one test against measurement (Sakano et al., arXiv:1205.3005)."}, "notes": ["The bands, and so the gap, were made self-consistent with spin–orbit coupling, with no atom moved.", "The crystal has an inversion, which with time reversal keeps every level twofold, so no band's spins are split.", "Coordinates of k are in the reciprocal axes of the conventional cell.", "The remaining notes are on the crystal's structure and ground state.", "In a crystal of molecules, the gap in r²SCAN+rVV10 was typically 35 to 45% narrower than by G₀W₀ in our tests."], "structure": {"cell": {"a": 7.766, "b": 6.222, "c": 13.812, "beta": 94.77}, "sites": [["N", "2e", 0.128, 0.25, 0.1122], ["N", "2e", 0.6703, 0.25, 0.6204], ["H", "2e", 0.0227, 0.25, 0.4452], ["H", "2e", 0.1003, 0.25, 0.6256], ["H", "2e", 0.197, 0.25, 0.8773], ["H", "2e", 0.4333, 0.25, 0.4275], ["H", "2e", 0.5041, 0.25, 0.9512], ["H", "2e", 0.5586, 0.25, 0.1326], ["H", "2e", 0.571, 0.25, 0.6687], ["H", "2e", 0.7153, 0.25, 0.3817], ["H", "2e", 0.859, 0.25, 0.7355], ["H", "4f", 0.356, 0.1268, 0.7474], ["V", "2e", 0.9224, 0.25, 0.2008], ["C", "2e", 0.0948, 0.25, 0.0164], ["C", "2e", 0.2274, 0.25, 0.9551], ["C", "2e", 0.2884, 0.25, 0.1533], ["C", "2e", 0.2888, 0.25, 0.2611], ["C", "2e", 0.397, 0.25, 0.997], ["C", "2e", 0.4288, 0.25, 0.0978], ["C", "2e", 0.6238, 0.25, 0.5243], ["C", "2e", 0.7518, 0.25, 0.459], ["C", "2e", 0.8373, 0.25, 0.6569], ["C", "2e", 0.9037, 0.25, 0.9895], ["C", "2e", 0.9227, 0.25, 0.4955], ["C", "2e", 0.9674, 0.25, 0.5957], ["O", "2e", 0.136, 0.25, 0.2911], ["O", "2e", 0.4249, 0.25, 0.3139], ["O", "2e", 0.4346, 0.25, 0.7493], ["O", "2e", 0.4561, 0.25, 0.5006], ["O", "2e", 0.8169, 0.25, 0.0666], ["O", "2e", 0.8397, 0.25, 0.9059], ["O", "4f", 0.1695, 0.5364, 0.7605]], "relaxed_in": "r²SCAN+rVV10", "starting_structure": "a measured one from the Crystallography Open Database"}, "values": {"r²SCAN_gap_without_the_coupling_eV": 2.41, "r²SCAN_gap_with_the_coupling_eV": 2.41, "valence_top_at": "zone-boundary point k = (0, 0, 0.5)", "conduction_bottom_at": "zone-boundary point k = (0.5, 0, 0)", "valence_spin_splitting_meV": 0, "valence_spin_splitting_coefficient_α_eV_Å": 0, "conduction_spin_splitting_meV": 0, "conduction_spin_splitting_coefficient_α_eV_Å": 0}, "ground_state": {"method": "r²SCAN+rVV10", "program": "dft", "energy_above_hull_meV_per_atom": 186, "magnetic_order": "none"}, "notes_on_the_results": {"notes": ["Without the coupling, neither edge is a threefold level that lies clear of the other bands, so no split-off energy is given."]}, "run_times": {"this_property": ["r²SCAN single point, 2 runs (68 atoms): 8 s (18 k-points) and 16 s (60 k-points) on 16 vCPUs (AMD EPYC).", "r²SCAN single point with band energies, 2 runs (68 atoms, 18 k-points): 21 s (bands at 57 k-points) and 33 s (bands at 89 k-points) on 16 vCPUs (AMD EPYC).", "r²SCAN+SOC single point with band energies (68 atoms, 18 k-points, with a search for the band edges over many further k-points): 31 s on 16 vCPUs (AMD EPYC).", "Together these used 29 vCPU-minutes."]}}